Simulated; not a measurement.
{"formula": "TlCdFeF6", "space_group": "P-31c", "property": "band gap", "method": {"name": "HSE06, without phonons or spin–orbit coupling, but for the values that name the coupling", "program": "dft", "known_error": "In our tests on 44 magnetic insulators of 3d metals, HSE06 missed the measured gap, mostly an edge of absorption, by 0.7 eV on average, and was usually too wide."}, "notes": ["HSE06's band edges were sought on its k-mesh, at points where the ground state's bands lie at or near their edges, and where its own levels pointed to a narrower gap. So a place that symmetry doesn't fix is usually taken from those bands, and is only rough.", "Excitations within a partly filled d shell can absorb light far below this gap.", "That is with the moments along c, and is only an estimate, since a magnet's band edges may be other states in the two methods.", "Coordinates of k are in the reciprocal axes of the conventional cell.", "The remaining notes are on the crystal's structure and ground state.", "r²SCAN+U can choose the wrong magnetic order, or give one to a crystal that really has none."], "structure": {"cell": {"a": 5.686, "c": 11.401}, "sites": [["Tl", "2b", 0, 0, 0], ["Cd", "2c", "1/3", "2/3", 0.25], ["Fe", "2d", "2/3", "1/3", 0.25], ["F", "12i", 0.0372, 0.3987, 0.6536]], "relaxed_in": "r²SCAN+U (U = 2.5 eV on Fe)", "starting_structure": "a calculated one from the Alexandria database"}, "values": {"band_gap_eV": 3.91, "gap_type": "indirect", "valence_top_at": "near k = (0.33, 0.33, 0.4)", "conduction_bottom_at": "Γ", "least_direct_gap_eV": 3.96, "least_direct_gap_at": "near k = (0.33, 0.33, 0.4)", "band_gap_with_spin_orbit_eV": 3.9, "sizes_of_the_largest_moments_within_atomic_spheres_μB": {"Fe": 4.13}}, "ground_state": {"method": "r²SCAN+U", "program": "dft", "energy_above_hull_meV_per_atom": 47, "band_gap_eV": 3.02, "band_gap_with_spin_orbit_eV": 3.01, "magnetic_order": "antiferromagnetic"}, "notes_on_the_results": {"notes": ["The gap with spin–orbit coupling is HSE06's, less the 0.01 eV that the coupling takes from the gap in r²SCAN+U on this structure."]}, "run_times": {"this_property": ["HSE06 single point with band energies (18 atoms, 32 k-points, bands at 2 k-points, spin-polarised): 2.6 min on 16 vCPUs (Intel Xeon)."]}}